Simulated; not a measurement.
{"formula": "Mn3AlC", "space_group": "Pm-3m", "property": "surface energy and work function", "of": {"face": "(1 1 0)", "termination": "half a plane of Mn, with MnAlC at 1.41 Å beneath it as cut"}, "method": {"name": "r²SCAN on a slab", "program": "dft", "known_error": "In our r²SCAN tests on four faces of Fe and Ni, work functions were 0.25 to 1.0 eV too low, and Fe's mean surface energy matched measurement; other magnets' are untested."}, "notes": ["The slab was started in the crystal's magnetic order, and no other was tried at the face.", "The surface stress is rough: in our test on one face of a metal, it went from 0.8 to 1.9 N/m with the mesh and the thickness.", "The moments are sizes, for each element's outermost atoms, however deep those lie. Each is within a sphere whose radius is about 0.4 of its atom's shortest bond, so a change in that bond at the face changes the value by that alone.", "The cut leaves half of one plane on each side, and a face that ends in a whole plane can have very different values.", "The cut breaks 36.5 Mn–Mn (2.78 to 2.82 Å), 27.3 Mn–Al (2.76 to 2.82 Å) and 9.1 Mn–C (2.00 Å) bonds per nm², for the two new faces together.", "The slab is bare and stoichiometric. A learned potential (PET-OMat) chose its cut and starting positions, from which r²SCAN relaxed it. A reconstruction may have been missed, and no other thickness was tried.", "The remaining notes are on the crystal's structure and ground state.", "A non-collinear magnetic order, of which none was calculated, may be lower.", "r²SCAN can give a metal moments that are too large, or that the real one lacks, and can choose the wrong order."], "caution": "The crystal's structure or ground state is in some doubt; see the notes after the results.", "structure": {"cell": {"a": 3.958}, "sites": [["Mn", "3c", 0, 0.5, 0.5], ["Al", "1a", 0, 0, 0], ["C", "1b", 0.5, 0.5, 0.5]], "relaxed_in": "r²SCAN", "starting_structure": "a calculated one from the Materials Project", "slab": {"atoms": 40, "thickness_A": 11.3, "surface_cell": {"a": 5.65, "b": 7.77, "gamma": 90.0}}}, "values": {"surface_energy_J_per_m2": 2.08, "work_function_eV": 3.72, "tensile_surface_stress_averaged_over_directions_N_per_m": 1.5, "outer_atoms_move_out_from_slab_middle_A": {"Mn": -0.17}, "moment_within_spheres_of_topmost_atoms_μB": {"Mn": 3.53}, "their_moment_within_spheres_in_the_crystal_μB": {"Mn": 2.96}}, "ground_state": {"method": "r²SCAN", "program": "dft", "energy_above_hull_meV_per_atom": 0, "magnetic_order": "antiferromagnetic"}, "notes_on_the_results": {"notes": ["Another cut of this face gives 2.12 J/m², as the mean of its two sides.", "The remaining notes are on the crystal's structure and ground state.", "In its magnetic order, a distortion strains the crystal by up to 1.8% and shifts atoms by up to 0.03 Å, which is averaged out in the structure that is given."]}, "run_times": {"this_property": ["The learned potential PET-OMat, first guess at the structure, which DFT may not use (10 atoms): 8 s on 4 vCPUs (Intel Xeon).", "The learned potential PET-OMat, screening and relaxations of candidate slabs, 3 runs (at most 96 atoms): from 39 s (1 face) to 2.5 min (7 faces) on 16 vCPUs (AMD EPYC), summing to 3.9 min.", "r²SCAN relaxation in a fixed cell, 6 runs (spin-polarised, cell with vacuum): from 37 s (20 atoms, 100 k-points, 5 steps) to 2.2 min (50 atoms, 28 k-points, 6 steps) on 16 vCPUs (AMD EPYC), summing to 8.4 min.", "r²SCAN single point, 9 runs (spin-polarised): from 13 s (10 atoms, 1,764 k-points) to 2.5 min (50 atoms, 60 k-points, cell with vacuum) on 16 vCPUs (AMD EPYC), summing to 10 min.", "Together these used 6.0 vCPU-hours.", "These runs were for 6 cuts of its faces together."]}}